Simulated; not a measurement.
{"material": "A free film of polar orthorhombic (Pca2₁) ZrO2 with (011) faces, 8 layers of cations thick, at its crystal's own lattice, with 1 × (3 O replaced by 2 N) on each face of the cell", "series": ["A free film of polar orthorhombic (Pca2₁) ZrO2 with (011) faces, 8 layers of cations thick, at its crystal's own lattice, with both faces ended alike. What changes is the ending.", "A free film of a compound in the phase polar orthorhombic (Pca2₁) with (011) faces, 8 layers of cations thick, at its crystal's own lattice, with 1 × (3 O replaced by 2 N) on each face of the cell. What changes is the compound.", "A free film of ZrO2 with faces that come from the fluorite cube's {110}, 8 layers of cations thick, at its crystal's own lattice, with 1 × (3 O replaced by 2 N) on each face of the cell. What changes is the phase and its face."], "method": "Plane-wave PAW DFT in VASP 6.6.1, with static nuclei and a 600 eV cutoff, on a neutral periodic film of Zr16O26N4 with 14 Å of vacuum and a dipole correction. It was cut from the crystal's r²SCAN+rVV10 structure (indexed on a cell of 5.273, 5.062 and 5.085 Å at 90.0°, 90.0° and 90.0°), with a face of 5.273 × 7.175 Å at 90.0°. Energies are on a 2×1 k-mesh that is shifted off Γ. Levels are on a 2×2 one with Γ, which can miss a band's edge, and so are HSE06's energies, as differences from r²SCAN+rVV10's. One-shot HSE06 is HSE06's energy and levels on r²SCAN+rVV10's orbitals, without self-consistency. There is no vibrational energy, substrate or electrode. The learned potential PET-MAD, with an electrostatic term of ours, relaxed 1576 arrangements of a face on 1 cut of the crystal, with the inside held, and then 47 whole films. It also relaxed 2 starts made from the forms that like films take at another thickness or strain, in a smaller cell or in a like compound. This film comes from such a start. With steps from PET-MAD, r²SCAN+rVV10 relaxed 6 structures, and this is the lowest that keeps the phase. The others ended +0.09, +0.26, +0.27, +0.30 and +0.30 eV from it. No larger cell was searched, and no other phase unless this film or a like one fell into it. Every atom was free, with no symmetry. The other functionals' values are single points on that structure and on its crystal's. By our own marks, a film keeps its phase if at most a twentieth of its middle layers' bonds break, as few are new, and as vectors they lie within 0.35 Å of the crystal's on average. A bond that moves by over 1.2 Å counts as broken.", "known_errors": ["We have no measured energy for this sort of ending.", "The crystals' ionisation energies in HSE06, one-shot or self-consistent, against 9 from photoemission on oxides and GaN: 7% off on average (our mark is 10%), and 3 are too large in size; the changes between them are 71% off (mark 50%), and 24 of 27 go the right way. This missed our marks.", "A search with twice the effort, from another seed, found a lower form, by over 0.02 J/m², in 3 of 34 films with an ending or moved ions that keep their phase. The largest gain was 0.09 J/m², or 8% of their mean surface energy.", "The records give the forms so found, but a film with no such start may have missed as much.", "In PBEsol, Quantum ESPRESSO's energies for each area differ from VASP's by 1.1% on average, in 82 of our bare films.", "On average over the 319 of our bare ZrO2 films that had both, one-shot HSE06 differs from self-consistent HSE06 by 0.2% in the energy for each area, +0.05 eV (+0.6%) in the ionisation energy and +0.12 eV (+2.4%) in the gap."], "doubts": ["Some of these results are doubtful; see the notes after them."], "thickness_at_the_crystal's_density_nm": 1.43, "r²SCAN+rVV10_phase": "Of the 81 bonds that its middle has as cut, it has broken 2, and it has made 3 new. As vectors they lie 0.33 Å from the crystal's. The coordination there is 6.6. So it keeps its phase.", "energies": {"about": "The film's energy over that of its crystal and the gases, for the area of its two faces, so it's their mean. The cell takes up 4 NH3 and gives off 6 H2O, as free molecules at 0 K.", "excess_energy_J_per_m2": {"r²SCAN+rVV10": 3.722, "r²SCAN": 3.43, "PBEsol": 3.135, "LDA": 3.57, "one-shot HSE06": 3.12, "HSE06": 3.122, "spread_as_percent_of_the_main_value": 16}, "the_compound's_usual_phase": "monoclinic (P2₁/c)", "the_film's_energy_over_that_phase's_crystal_and_the_gases_meV_per_cation": {"r²SCAN+rVV10": 1133.4, "r²SCAN": 1062.5, "PBEsol": 977.5, "LDA": 1093.7, "one-shot HSE06": 983.4, "HSE06": 984.1}, "its_own_crystal's_part_of_that_meV_per_cation": {"r²SCAN+rVV10": 34.8, "r²SCAN": 50.0, "PBEsol": 52.3, "LDA": 40.1, "one-shot HSE06": 62.4, "HSE06": 62.7}, "coverage": "2.64 × (3 O replaced by 2 N) per nm²", "energy_of_the_change_from_the_bare_film_eV": {"for": "each (3 O replaced by 2 N)", "r²SCAN+rVV10": 4.214, "r²SCAN": 4.109, "PBEsol": 3.687, "LDA": 4.174, "one-shot HSE06": 3.667, "HSE06": 3.675, "methods_agree_on_the_sign": "yes"}}, "r²SCAN+rVV10_stress": {"about": "The film's stress beyond its crystal's, as the mean of its two faces. It's positive where a face would shrink, and x is along the cell's first axis.", "excess_stress_N_per_m": {"xx": -0.15, "yy": 3.41, "xy": -0.27}}, "r²SCAN+rVV10_polarisation": {"the_crystal's_bound_charge_by_formal_charges": "0.91 e on each face of the cell (39 μC/cm²), positive on the bottom", "cations'_mean_shift_against_the_anions_along_x_y_and_the_normal_A": {"in_the_crystal": [0.0, 0.205, -0.204], "in_the_film's_middle": [0.056, 0.218, -0.039]}, "about_that_shift": "The film's is the crystal's, plus the mean change in each middle cation's offset from the centre of the 8 anions that are its nearest in the unstrained crystal.", "that_shift_in_the_middle_along_the_crystal's_as_percent_of_it": 63}, "levels_eV": {"the_top's_vacuum_over_the_bottom's": {"r²SCAN+rVV10": 0.56, "r²SCAN": 0.56, "PBEsol": 0.49, "LDA": 0.5, "HSE06": 0.63}, "about_the_edges": "Against the vacuum beside each face. The film's own edges are its last filled and first empty levels, wherever in the film they lie. The crystal's edges are those of the bulk, placed by the mean potential at the middle layers' cations, so they leave out surface states and confinement.", "the_film's_own_edges": {"r²SCAN+rVV10": {"top": {"ionisation_energy": 5.57, "electron_affinity": 3.05}, "bottom": {"ionisation_energy": 5.01, "electron_affinity": 2.49}, "gap": 2.52}, "one-shot HSE06": {"top": {"ionisation_energy": 6.07, "electron_affinity": 2.61}, "bottom": {"ionisation_energy": 5.52, "electron_affinity": 2.06}, "gap": 3.46}, "HSE06": {"top": {"ionisation_energy": 6.04, "electron_affinity": 2.7}, "bottom": {"ionisation_energy": 5.41, "electron_affinity": 2.07}, "gap": 3.34}}, "the_crystal's_edges": {"r²SCAN+rVV10": {"top": {"ionisation_energy": 6.93, "electron_affinity": 2.54}, "bottom": {"ionisation_energy": 6.37, "electron_affinity": 1.99}, "gap": 4.38}, "one-shot HSE06": {"top": {"ionisation_energy": 7.67, "electron_affinity": 2.07}, "bottom": {"ionisation_energy": 7.12, "electron_affinity": 1.51}, "gap": 5.61}, "HSE06": {"top": {"ionisation_energy": 7.66, "electron_affinity": 2.16}, "bottom": {"ionisation_energy": 7.04, "electron_affinity": 1.53}, "gap": 5.5}}, "change_in_the_crystal's_ionisation_energy_from_the_bare_film_as_the_faces'_mean": {"r²SCAN+rVV10": 0.46, "one-shot HSE06": 0.46, "HSE06": 0.46, "methods_agree_on_the_sign": "yes"}}, "r²SCAN+rVV10_structure": {"about": "Coordinations are Hoppe's effective ones, with their weighted bond lengths. An anion's charge is Bader's, with its hydrogens'. A face's anions are those down to 1.2 Å under its outer layer of cations.", "space_group_within_0.05_A": "P1", "its_cut_leaves_two_like_faces": false, "the_crystal": {"coordination": 6.8, "bond_A": 2.148, "bader_charge_e": 2.68, "anions": ["4 O on 3 cations at 2.12 Å, -1.33 e", "4 O on 4 cations at 2.19 Å, -1.35 e"]}, "layers_of_cations_from_the_top": {"coordination": [4.8, 6.2, 6.5, 6.5, 6.8, 6.8, 6.2, 4.7], "bond_A": [2.069, 2.163, 2.165, 2.137, 2.152, 2.168, 2.164, 2.066], "bader_charge_e": [2.53, 2.57, 2.62, 2.67, 2.68, 2.64, 2.58, 2.51]}, "spacings_between_them_A": [1.641, 1.755, 1.837, 1.844, 1.707, 1.811, 1.63], "their_changes_from_the_crystal's_percent": [-8.5, -2.2, 2.4, 2.8, -4.9, 1.0, -9.1], "each_face's_anions_and_any_foreign_ones_inside": {"top": ["1 O on 2 cations at 2.04 Å, -1.33 e", "3 O on 3 cations at 2.13 Å, -1.32 e"], "bottom": ["1 O on 2 cations at 2.03 Å, -1.33 e", "3 O on 3 cations at 2.13 Å, -1.33 e"], "inside": ["4 N on 4 cations at 2.15 Å, -1.68 e"]}, "cell_A": [[5.273, 0.0, 0.0], [0.0, 7.175, 0.0], [0.0, 0.0, 27.8]], "fractional_positions": {"O": "0.5177 0.9713 0.7488; 0.2590 0.4826 0.7319; 0.7318 0.4490 0.7234; 0.1314 0.1932 0.6850; 0.6432 0.1527 0.6598; 0.3579 0.4603 0.6187; 0.8692 0.4056 0.5990; 0.2711 0.0081 0.5973; 0.7645 0.9648 0.5856; 0.1405 0.7256 0.5504; 0.6204 0.6363 0.5337; 0.2412 0.2581 0.5325; 0.7408 0.2216 0.5221; 0.8500 0.8862 0.4748; 0.3159 0.9834 0.4726; 0.2486 0.5120 0.4684; 0.7520 0.4779 0.4543; 0.6773 0.1439 0.4096; 0.1989 0.2470 0.4095; 0.2651 0.7448 0.4022; 0.7594 0.7534 0.3896; 0.8038 0.4068 0.3412; 0.6524 0.0358 0.3081; 0.7635 0.7087 0.2808; 0.2337 0.7452 0.2656; 0.0433 0.2374 0.2512", "Zr": "0.4691 0.2285 0.7203; 0.4998 0.7076 0.7194; 0.0127 0.4966 0.6710; 0.9773 0.9693 0.6507; 0.4747 0.7379 0.6037; 0.5382 0.2400 0.5917; 0.0368 0.9997 0.5336; 0.9645 0.4937 0.5296; 0.4704 0.2647 0.4695; 0.5312 0.7312 0.4611; 0.0197 0.9809 0.4096; 0.0256 0.5136 0.3982; 0.4766 0.2286 0.3499; 0.4665 0.7625 0.3277; 0.0207 0.4907 0.2822; 0.9921 0.9744 0.2781", "N": "0.2289 0.7552 0.6676; 0.7380 0.7294 0.6609; 0.1942 0.9992 0.3387; 0.2913 0.4872 0.3351"}}, "notes_on_the_results": {"doubts": ["By formal charges, the crystal's polarisation and any moved ions leave over 11 μC/cm² on each face. So its energy and stress include those of the field and the changed polarisation throughout it, and aren't its faces' own.", "The bare film that its change counts from is only metastable, 0.37 J/m² over one that has left the phase, in r²SCAN+rVV10."]}, "run_times": ["a crystal's r²SCAN+rVV10 relaxation in VASP, with steps from PET-MAD, 10 runs (12 to 24 atoms): 274 to 1,537 s each on 16 vCPUs (AMD EPYC, Intel Xeon).", "a search of the faces with the learned potential PET-MAD, 5 runs (46 to 48 atoms): 335 to 945 s each on 16 vCPUs (AMD EPYC, Intel Xeon).", "a film's r²SCAN+rVV10 relaxation in VASP, with steps from PET-MAD, 12 runs (46 to 48 atoms): 353 to 2,291 s each on 16 vCPUs (AMD EPYC, Intel Xeon).", "relaxations with the learned potential PET-MAD, 3 runs (46 to 48 atoms): 36 to 53 s each on 8 vCPUs (AMD EPYC, Intel Xeon).", "a film's single points in VASP, in r²SCAN+rVV10, r²SCAN, PBEsol and the LDA, with Bader's charges by critic2, 2 runs (46 to 48 atoms): 569 to 622 s each on 16 vCPUs (AMD EPYC, Intel Xeon).", "a film's one-shot HSE06 single point in VASP, after one in r²SCAN+rVV10, 2 runs (46 to 48 atoms): 748 to 1,317 s each on 16 vCPUs (AMD EPYC, Intel Xeon).", "a film's HSE06 single point in VASP, after one in r²SCAN+rVV10, 2 runs (46 to 48 atoms): 5,082 to 6,086 s each on 32 vCPUs (AMD EPYC, Intel Xeon).", "a crystal's single points in VASP, in r²SCAN+rVV10, r²SCAN, PBEsol and the LDA, with Bader's charges by critic2 (12 atoms): 174 s on 8 vCPUs (AMD EPYC).", "a crystal's one-shot HSE06 single point in VASP, after one in r²SCAN+rVV10, 3 runs (12 atoms): 171 to 197 s each on 8 vCPUs (AMD EPYC).", "a crystal's HSE06 single point in VASP, after one in r²SCAN+rVV10, 3 runs (12 atoms): 850 to 1,197 s each on 32 vCPUs (AMD EPYC).", "a crystal's single points in VASP, in r²SCAN+rVV10, r²SCAN, PBEsol and the LDA, with Bader's charges by critic2, 2 runs (12 atoms): 179 to 240 s each on 16 vCPUs (AMD EPYC).", "a crystal's r²SCAN+rVV10 relaxation in VASP, with steps from PET-MAD, 2 runs (12 atoms): 330 to 446 s each on 8 vCPUs (Intel Xeon).", "a molecule's r²SCAN+rVV10 relaxation in VASP, and its single points in the other functionals, 2 runs (3 to 4 atoms): 344 to 457 s each on 16 vCPUs (AMD EPYC, Intel Xeon)."]}